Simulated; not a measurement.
{"formula": "Pb3O(OH)2I2", "space_group": "C2/m", "property": "surface energy and band edges", "of": {"face": "(1 0 0)", "termination": "I, with Pb at 0.12 Å beneath it as cut"}, "method": {"name": "r²SCAN on a slab", "program": "dft"}, "notes": ["The slab is bare and stoichiometric. A learned potential (PET-OMat) chose its cut and starting positions, from which r²SCAN relaxed it.", "The values leave out spin–orbit coupling.", "The remaining notes are on the crystal's structure and ground state.", "The gap in r²SCAN is typically 20 to 30% too narrow, by our tests.", "With spin–orbit coupling a gap in r²SCAN is usually too narrow, so it needn't be nearer the real one than the gap without."], "caution": "Some of these results are doubtful; see the notes after them.", "structure": {"cell": {"a": 13.623, "b": 6.027, "c": 12.373, "beta": 106.72}, "sites": [["Pb", "4i", 0.0613, 0, 0.889], ["Pb", "4i", 0.2027, 0, 0.351], ["Pb", "4i", 0.3818, 0, 0.8866], ["O", "4g", 0, 0.2485, 0], ["O", "8j", 0.0717, 0.238, 0.2486], ["H", "8j", 0.0362, 0.3018, 0.2984], ["I", "4i", 0.1549, 0, 0.5942], ["I", "4i", 0.2879, 0, 0.1331]], "relaxed_in": "r²SCAN", "starting_structure": "a calculated one from the Open Quantum Materials Database", "slab": {"atoms": 40, "thickness_A": 13.0, "surface_cell": {"a": 6.03, "b": 12.37, "gamma": 90.0}}}, "values": {"surface_energy_J_per_m2": null, "ionisation_energy_eV": null, "electron_affinity_eV": null}, "ground_state": {"method": "r²SCAN", "program": "dft", "energy_above_hull_meV_per_atom": 15, "magnetic_order": "none"}, "notes_on_the_results": {"notes": ["More than 3.5 Å below the face, neighbouring atoms move 1.7 Å against each other as the slab relaxes, so it may no longer be a piece of this crystal. So its figures are unreliable, and none is given as a value.", "The cut breaks 10.7 Pb–I (3.23 to 3.64 Å) bonds per nm², besides 5.4 Pb–I (3.76 Å) contacts, for the two new faces together."], "on_the_method": {"known_error": "None applies, since it gives no value."}}, "run_times": {"this_property": ["The learned potential PET-OMat, first guess at the structure, which DFT may not use (20 atoms): 9 s on 4 vCPUs (Intel Xeon).", "The learned potential PET-OMat, screening and relaxations of candidate slabs, 3 runs (at most 128 atoms): from 79 s (1 face) to 11 min (15 faces) on 16 vCPUs (Intel Xeon), summing to 14 min.", "r²SCAN relaxation in a fixed cell, 8 runs (cell with vacuum): from 14 s (20 atoms, 9 k-points, 7 steps) to 82 s (40 atoms, 9 k-points, 14 steps) on 16 vCPUs (Intel Xeon), summing to 6.3 min.", "r²SCAN single point, 6 runs (cell with vacuum): from 17 s (40 atoms, 8 k-points) to 35 s (60 atoms, 8 k-points) on 16 vCPUs (Intel Xeon), summing to 2.4 min.", "r²SCAN single point, 8 runs: from 7 s (20 atoms, 4 k-points, cell with vacuum) to 47 s (20 atoms, 48 k-points) on 4 vCPUs (Intel Xeon), summing to 4.2 min.", "r²SCAN single point with band energies, 3 runs (cell with vacuum): from 24 s (40 atoms, 16 k-points, bands at 13 k-points) to 1.7 min (60 atoms, 8 k-points, bands at 14 k-points) on 16 vCPUs (Intel Xeon), summing to 2.7 min.", "r²SCAN single point with band energies, 2 runs (20 atoms, bands at 1 k-point): 22 s (25 k-points) and 25 s (24 k-points) on 4 vCPUs (Intel Xeon).", "HSE06 single point with band energies (20 atoms, 24 k-points, bands at 3 k-points): 24 s on 32 vCPUs (Intel Xeon).", "HSE06 single point, 3 runs (cell with vacuum): from 18 s (20 atoms, 4 k-points) to 32 s (40 atoms, 2 k-points) on 16 vCPUs (Intel Xeon), summing to 69 s.", "Together these used 7.7 vCPU-hours.", "These runs were for 5 cuts of its faces together."]}}